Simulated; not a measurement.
{"formula": "HgFe(SCN)4", "space_group": "I-4", "property": "magnetic ground state among collinear orders", "method": {"name": "r²SCAN", "program": "dft", "known_error": "On insulators without a U in our tests, it told rightly whether a magnet has a net moment or is an antiferromagnet in 124 of 135, missed measured ordered moments by 0.4 μB on average, and gave an order to 9 of 22 that really have none. Its competing phases and elements may have used any of our builds. Put on one zero, their energies agreed within 0.13 meV per atom in nine of ten, but about one magnetic run in fifty ended in another state."}, "notes": ["The moments are spins alone, and a site's is that within a sphere whose radius is about 0.4 of its atom's shortest bond.", "The values with spin–orbit coupling rest on a further run, with no atom moved and the spins started along c. All the others leave it out."], "caution": "Some of these results are doubtful; see the notes after them.", "structure": {"cell": {"a": 11.229, "c": 4.492}, "sites": [["Hg", "2a", 0, 0, 0], ["Fe", "2c", 0, 0.5, 0.25], ["C", "8g", 0.0747, 0.2751, 0.8852], ["N", "8g", 0.045, 0.3603, 0.015], ["S", "8g", 0.119, 0.1582, 0.6993]], "relaxed_in": "r²SCAN", "starting_structure": "a calculated one from the Materials Project"}, "values": {"magnetic_order": "ferromagnetic", "kind_of_order_is_decided_in_this_method": false, "net_moment_μB_per_formula_unit": 4.0, "magnetisation_T": 0.16, "site_moments_μB": {"Fe": 3.22}, "with_spin_orbit": {"sizes_of_spin_moments_μB": {"Fe": 3.22}, "net_spin_moment_μB_per_formula_unit": 4.0}, "without_it_on_the_same_k_points": {"sizes_of_spin_moments_μB": {"Fe": 3.22}, "net_spin_moment_μB_per_formula_unit": 4.0}, "list_of_orders": [{"order": "parallel spins", "energy_meV_per_magnetic_atom": 0}, {"order": "spins opposed in all of the Fe–Fe pairs at 4.47 Å and half at 8.26 Å", "energy_meV_per_magnetic_atom": 24}, {"order": "spins opposed in none of the Fe–Fe pairs at 4.47 Å and 1/4 at 8.26 Å", "energy_meV_per_magnetic_atom": 24}, {"order": "spins opposed in none of the Fe–Fe pairs at 4.47 Å and all at 8.26 Å", "energy_meV_per_magnetic_atom": 24}]}, "ground_state": {"method": "r²SCAN", "program": "dft", "energy_above_hull_meV_per_atom": 298}, "notes_on_the_results": {"notes": ["By their coarse meshes of k-points, the list's energies can be several meV off.", "The magnetic order is undecided, since the lowest states are too close to rank with confidence. One of them has opposed spins and no net moment, and the values are for another.", "This is the lowest state found from six collinear starts. The list's distances and energies, per Fe, are from rougher runs with fewer k-points, on the structure to which parallel spins first relaxed. With the two compared states relaxed and with the full k-points, the best other state of short period lies 1.0 meV per Fe higher. An order that turns over less often, as with two layers up and two down, or unevenly, as with one spin in four, lies closer to parallel spins, at +0.6 meV per Fe with the full k-points, but isn't counted as the best other state. The gap depends on the order: in r²SCAN and on the same k-points, another state, with opposed spins and no net moment, has a gap that is 0.06 eV wider. The list leaves out further states, from +25 up.", "Parallel spins gain 12.8 meV per Fe by a distortion that changes the crystal's symmetry, to which an opposed order led, and the comparison allows for that.", "A distortion to a lower symmetry strains the crystal by up to 0.2% and shifts atoms by up to 0.06 Å, which is averaged out in the structure that is given.", "Without a U, the gap in r²SCAN of a compound with moments on an open d shell can be several times too narrow."]}}